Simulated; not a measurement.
{"formula": "SnBS3", "space_group": "P2_1/c", "property": "electric field gradients and quadrupole couplings", "method": {"name": "r²SCAN+rVV10", "program": "dft", "known_error": "In our tests on 74 crystals, 83 quadrupole couplings of various elements lay typically 10% from the measured ones, and within 25% four times in five, though small ones can be far off."}, "notes": ["The gradients are for atoms at rest. Vzz is the tensor's principal value of largest size. A coupling is the size of eQVzz/h, for the isotope's tabulated quadrupole moment Q (Stone, IAEA, INDC(NDS)-0833, 2021). A site's number counts its element's sites in the structure's order.", "Spin–orbit coupling is left out, which can move the gradients at and beside Sn. In our tests it moved some heavy elements' by next to nothing, and Bi's in Bi₂Se₃ by over half.", "The remaining notes are on the crystal's structure and ground state.", "The gap in r²SCAN+rVV10 is typically 20 to 30% too narrow, by our tests."], "values": {"sites": {"Sn": {"Vzz_1e21_V_per_m2": -9.71, "asymmetry": 0.7}, "B": {"Vzz_1e21_V_per_m2": 0.35, "asymmetry": 0.49, "Vzz_axis": "at 88° to its shortest bond (to S)", "isotope": "11B", "quadrupole_coupling_size_MHz": 0.34, "highest_NQR_line_MHz": 0.177}, "S1": {"Vzz_1e21_V_per_m2": -6.25, "asymmetry": 0.75, "isotope": "33S", "quadrupole_coupling_size_MHz": 10.5, "highest_NQR_line_MHz": 5.72}, "S2": {"Vzz_1e21_V_per_m2": 21.4, "asymmetry": 0.5, "isotope": "33S", "quadrupole_coupling_size_MHz": 35.9, "highest_NQR_line_MHz": 18.7}, "S3": {"Vzz_1e21_V_per_m2": -8.66, "asymmetry": 0.55, "isotope": "33S", "quadrupole_coupling_size_MHz": 14.5, "highest_NQR_line_MHz": 7.62}}}, "structure": {"cell": {"a": 7.852, "b": 6.329, "c": 10.783, "beta": 128.55}, "sites": [["Sn", "4e", 0.1361, 0.2428, 0.2015], ["B", "4e", 0.41, 0.6543, 0.4139], ["S", "4e", 0.1252, 0.6773, 0.219], ["S", "4e", 0.4109, 0.0982, 0.5186], ["S", "4e", 0.4252, 0.5637, 0.5926]], "relaxed_in": "r²SCAN+rVV10", "starting_structure": "a calculated one from the Alexandria database"}, "ground_state": {"method": "r²SCAN+rVV10", "program": "dft", "energy_above_hull_meV_per_atom": 114, "magnetic_order": "none"}, "notes_on_the_results": {"notes": ["By Löwdin's projections, B's p orbital along the axis of Vzz holds 0.75 electrons, and the two across it 0.79 each on average. These counts move charge from anions to cations, so they compare only between sites with like neighbours, and to about 0.03 electron. In our tests an imbalance of under 0.2 electron followed the gradient poorly."]}, "run_times": {"this_property": ["r²SCAN+rVV10 single point with electric field gradients (20 atoms, 90 k-points): 8 s on 16 vCPUs (AMD EPYC).", "r²SCAN+rVV10 single point (20 atoms, 90 k-points): 14 s on 16 vCPUs (AMD EPYC).", "Together these used 5.9 vCPU-minutes."]}}